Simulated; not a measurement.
{"series": "Guests put into the same voids of amorphous Ti₃₅Al₁₅N₅₀, in which only the guest changes", "guest": "Li", "host": "amorphous Ti₃₅Al₁₅N₅₀", "what": "One extra Li atom, put in turn into each cell's roomiest void and the roomiest that lies 4.5 Å or more from that, and the lowest way that was found out of the place in which it comes to rest. That can be the site of a host atom, which it has pushed away. These are single hops, often uphill or with neighbours moving too, and not a path across the film.", "method": "Plane-wave PAW DFT in our DFT code, in neutral cells at the host's own lattice, with a Gaussian smearing of 0.1 eV and no vibrational terms. r²SCAN relaxed the atoms to about 0.025 eV/Å, and ran climbing-image elastic bands to 0.06, at the one k-point (¼, ¼, ¼) and without the program's default test that a top has only one unstable direction. Its energies are single points with a search for lower electronic states, on a shifted 2×2×2 mesh, with a smooth cutoff centred on 510 eV, and are extrapolated to no smearing. PBEsol and RPBE have the same structures, scaled to the host's volume in that functional, with no relaxation or search of their own, so a very low barrier can come out negative. They start from r²SCAN's state, or for a foreign guest from V to Ni afresh, with a moment on it.", "search": "The learned potential PET-MAD-S 1.6 let the guest fall, up to six times, to any lower state that it found within 2 Å or behind a barrier under 0.3 eV. It then pulled it in up to 16 directions until it rested in a well 2 Å or more away, and relaxed up to six of those paths. r²SCAN ran up to four of the lowest. From r²SCAN's start, another learned potential then made bands to up to 32 points around the guest, and r²SCAN ran up to three of the lowest. Where r²SCAN met a lower start, both searches proposed again from there, for up to six rounds in all. r²SCAN's lowest band from the last start that moves the guest 1.8 Å or more is given, with any that ends in a well preferred.", "definitions": "The solution energy is the cell's with the guest, less the host's and that of an atom of the guest's element. Where the host relaxed to a lower state once the guest was taken out, that state is the reference (host_settled_by_eV). The barrier is the path's top over its start, and the top over the element is the sum of those two. Any settling of the glass along the path counts in its top and end. An element's reference is its crystal, relaxed in each functional: body-centred cubic Li. A rate is (kT/h) exp(−barrier/kT), with that prefactor assumed, for a guest that is already at the start. It ignores the hop back, and so is no rate of diffusion. Neighbours lie within 0.45 Å of the sum of the two covalent radii. Charges and volumes are Bader's, and are null where the program warned of unstable basins at or beside the guest, and for Be, whose charges proved erratic. Moments are Hirshfeld's, and in a host that is otherwise no magnet a small one on the cell alone may be an artefact. atoms_near lists those within 3.6 Å of the guest, by their x, y and z from it in Å. band is at the one k-point, and gives each image's distance of the guest from its start in Å, and its energy in eV. Of the other bands, an unfinished one was usually stopped as too high, so its top is no saddle, and one to no well ends under 0.05 eV below its top. band's_warnings are the program's own codes. estimated_change_at_a_relaxed_volume_eV comes from the pressures and the bulk modulus, and isn't included in any value.", "lab_check": "This missed its check. It rests on three loose measurements of Cu's activation energy, with a mark of 25% on average. The last probably includes the energy of solution, and our mean top over the element is 58% under it. We found no value that we could use for amorphous Ta–N, Ta–Si–N, Ti–Si–N, W–N or a carbide. In 32 scored cases in metallic glasses the same barrier was on average 53% off, and too low in all. So these single hops' barriers and rates shouldn't be taken for those of long-range diffusion. No solution energy was checked.", "known_errors": "Sites differ, so in nitrides and carbides a case's mean solution energy has a standard error of about 0.24 eV (34% of its typical size), and its mean barrier one of 0.23 eV (18%). In other hosts those are 0.16 eV (26%) and 0.18 eV (16%). A missed path leaves a barrier too high, and a missed site leaves a solution energy too high and usually its barrier too low. A settling of the glass that no run exposed counts as binding, and leaves a solution energy too low. The later rounds of the search lowered the first round's top by over 0.1 eV in 161 of 791 voids. In 5% of hops the motion across the top is chiefly the host's, so the barrier of the guest's own step may differ. In 15 cases, a search twice as hard from another seed moved 90 solution energies by a mean of 0.24 eV (31% of their mean size): 22 down and 14 up by over 0.1 eV, and at worst by 2.0. It moved 88 barriers by a mean of 0.29 eV (22% of their mean size): 22 down and 24 up by over 0.1 eV, and at worst by 2.5. It moved those 15 cases' mean barriers by a mean of 0.16 eV (12% of their mean size). Going from the one k-point to the mesh moved 1309 barriers of voids and vacancies by a mean of 0.05 eV (5% of their mean size), and a 3×3×3 mesh then moved 16 voids' barriers by a mean of 0.02 eV (1% of their mean size). VASP's r²SCAN, on the same structures, differed from 23 barriers by a mean of 0.005 eV (0.5% of their mean size). The test of a top's order left 13 voids' barriers unchanged, 12 of them in metallic glasses. Three more, in trial cells of nitrides, gave no comparison, as the repeat found a lower start. No larger cell was tried.", "the_host": {"cells": "3 periodic cells with no surface, chosen from four or five for a low energy and no strong Bragg peak, though so small a cell can be partly ordered or demixed. Learned potentials quenched them from the melt (NEP89, under 1 GPa, at about 400 K/ps; PET-MAD-S 1.6 at about 200 K/ps), with springs to keep hot anions from pairing. The learned PET-MAD-S 1.6 annealed each briefly and kept whichever of 430 or more local disturbances, swaps of unlike atoms among them, lowered it, and r²SCAN relaxed it to about zero stress. Such a glass can still settle further, and a deposited film can be more porous, less pure or crystalline.", "atoms_in_a_cell": {"Al": 18, "N": 60, "Ti": 42}, "in_r²SCAN_without_spin": {"density_g_cm3": 4.16, "one_cell's_rough_bulk_modulus_GPa": 170, "states_at_the_Fermi_level_per_eV_and_atom": 0.29, "mean_Bader_charges_e": {"Al": 2.34, "N": -1.94, "Ti": 1.77}}}, "over_the_voids": {"solution_energy_eV": {"count": 6, "mean": {"r²SCAN": -0.58, "PBEsol": -0.78, "RPBE": -0.42}, "r²SCAN's_range": [-0.94, 0.29], "r²SCAN's_standard_error": 0.2, "methods'_agreement_beyond_0.05_eV": {"on_each_member's_sign": {"agree": 6, "disagree": 0}, "on_each_pair's_order": {"agree": 11, "disagree": 1, "too_close_to_tell": 3}}}, "barrier_eV": {"count": 6, "mean": {"r²SCAN": 1.1, "PBEsol": 1.07, "RPBE": 1.01}, "r²SCAN's_range": [0.6, 1.49], "r²SCAN's_standard_error": 0.13, "methods'_agreement_beyond_0.05_eV": {"on_each_member's_sign": {"agree": 6, "disagree": 0}, "on_each_pair's_order": {"agree": 14, "disagree": 0, "too_close_to_tell": 1}}}, "top_over_the_element_eV": {"count": 6, "mean": {"r²SCAN": 0.52, "PBEsol": 0.3, "RPBE": 0.59}, "r²SCAN's_range": [1.21], "r²SCAN's_standard_error": 0.19, "methods'_agreement_beyond_0.05_eV": {"on_each_member's_sign": {"agree": 4, "disagree": 2}, "on_each_pair's_order": {"agree": 14, "disagree": 0, "too_close_to_tell": 1}}}}, "voids": [{"cell": 1, "solution_energy_eV": {"PBEsol": -1.3, "RPBE": -0.68}, "barrier_eV": {"RPBE": 0.87}, "top_over_the_element_eV": {"PBEsol": -0.33, "RPBE": 0.19}, "end_over_start_eV": {"PBEsol": 0.27, "RPBE": 0.19}, "log10_of_the_hop's_rate_per_s": {"100 °C": {"r²SCAN": -0.2, "PBEsol": -0.2, "RPBE": 1.2, "spread": 1.4}, "400 °C": {"r²SCAN": 5.9, "PBEsol": 5.9, "RPBE": 6.7, "spread": 0.8}}, "in_r²SCAN": {"start's_distance_from_the_void_Å": 0.4, "at_the_start": {"neighbours": {"N": {"count": 2, "shortest_Å": 2.11, "mean_Å": 2.12}, "Ti": {"count": 6, "shortest_Å": 2.7, "mean_Å": 2.95}}, "charge_e": 0.89, "volume_Å³": 3.5, "moment_μB": 0.0, "atoms_near": "N -0.09 1.09 -1.81; N -1.74 -0.33 1.16; N -0.41 -2.30 -0.77; N 0.66 1.54 1.92; Ti -2.26 -1.08 -1.00; N 2.36 -1.20 0.71; Ti -0.70 0.24 2.66; Ti 1.40 2.13 -1.43; Ti 2.38 0.47 1.83; Ti 1.52 -2.61 -0.45; Al -1.71 2.08 -1.49; N 2.68 1.53 0.03; Ti 3.01 -0.23 -1.05; N -2.94 0.74 -1.05; Al 0.16 -1.58 -2.86; N 2.02 -1.52 -2.22; Ti -2.82 1.53 1.02; N -1.72 2.94 0.27"}, "host_atoms_displaced_over_1_Å_at_the_start": {"Ti": 1}, "rise_in_the_cell's_pressure_on_insertion_GPa": -1.21, "estimated_change_at_a_relaxed_volume_eV": {"solution_energy": 0.0, "barrier": 0.01}, "at_the_top": {"neighbours": {"Al": {"count": 1, "shortest_Å": 2.41, "mean_Å": 2.41}, "N": {"count": 2, "shortest_Å": 1.86, "mean_Å": 1.89}, "Ti": {"count": 3, "shortest_Å": 2.63, "mean_Å": 2.85}}, "charge_e": 0.87, "volume_Å³": 3.4, "moment_μB": 0.0, "cell's_moment_μB": 0.9, "atoms_near": "N 1.64 -0.59 -0.65; N -1.87 -0.39 0.24; Al -1.89 1.47 0.26; Ti -1.28 -2.25 0.45; Ti 2.48 0.97 -0.09; N -0.84 1.89 1.75; N -0.22 0.29 -2.90; Al 1.60 0.14 -2.54; N -1.57 2.29 -1.31; Al 1.22 -2.50 -1.34; N -0.87 -1.43 2.64; N -0.70 -2.56 -1.66; Ti -1.80 0.38 2.67; Al -1.87 1.00 -2.63; N 2.01 2.83 0.63; N 0.57 -3.46 0.64; Al 0.27 3.32 1.34"}, "moving_most_across_the_top": "the guest", "at_the_end": {"neighbours": {"Al": {"count": 4, "shortest_Å": 2.53, "mean_Å": 2.63}, "N": {"count": 4, "shortest_Å": 1.93, "mean_Å": 1.99}, "Ti": {"count": 4, "shortest_Å": 2.57, "mean_Å": 2.94}}, "charge_e": 0.86, "volume_Å³": 2.7, "moment_μB": 0.0, "cell's_moment_μB": 1.0}, "jump_Å": 2.94, "neighbours_left_behind": 5, "other_atoms_that_moved_over_1_Å": ["Al 1.2"], "band": [[0.0, 0.0], [0.3, 0.54], [0.1, 0.37], [1.2, 0.48], [2.0, 1.01], [2.7, 0.5], [2.9, 0.27]], "other_bands'_tops_eV": ["1.66", "0.53 (to no well)", "0.53 (to no well)", "1.68 (unfinished)", "1.69 (unfinished)"], "moved_with_spin": false, "rise_in_the_cell's_pressure_from_start_to_top_GPa": 0.63}}, {"cell": 1, "solution_energy_eV": {"r²SCAN": -0.94, "PBEsol": -1.04, "RPBE": -0.82}, "barrier_eV": {"r²SCAN": 1.34, "PBEsol": 1.26, "RPBE": 1.29}, "top_over_the_element_eV": {"r²SCAN": 0.41, "PBEsol": 0.22, "RPBE": 0.47}, "end_over_start_eV": {"r²SCAN": 1.29, "PBEsol": 1.23, "RPBE": 1.25}, "log10_of_the_hop's_rate_per_s": {"100 °C": {"r²SCAN": -5.2, "PBEsol": -4.1, "RPBE": -4.5, "spread": 1.1}, "400 °C": {"r²SCAN": 3.1, "PBEsol": 3.7, "RPBE": 3.5, "spread": 0.6}}, "in_r²SCAN": {"start's_distance_from_the_void_Å": 0.2, "at_the_start": {"neighbours": {"Al": {"count": 3, "shortest_Å": 2.55, "mean_Å": 2.66}, "N": {"count": 3, "shortest_Å": 1.96, "mean_Å": 2.03}, "Ti": {"count": 2, "shortest_Å": 2.73, "mean_Å": 2.95}}, "charge_e": 0.87, "volume_Å³": 3.2, "moment_μB": 0.0, "cell's_moment_μB": 0.5, "atoms_near": "N -0.72 1.11 -1.45; N 1.36 0.57 1.35; N -1.49 -1.44 -0.45; Al -1.24 -1.66 1.50; Al -2.30 0.14 -1.26; Ti 2.62 0.01 -0.74; Al -0.62 2.68 -0.51; Al 0.33 0.81 -2.90; N -0.98 2.50 1.47; Al 0.80 2.18 2.04; N 2.60 -1.65 0.32; N 0.40 -2.28 2.15; N -1.39 -0.41 2.81; Ti 0.82 -0.49 3.04; Ti -0.63 -2.76 -1.80; N 2.19 0.80 -2.51; N -3.52 0.57 0.09"}, "host_atoms_displaced_over_1_Å_at_the_start": {}, "rise_in_the_cell's_pressure_on_insertion_GPa": 0.61, "estimated_change_at_a_relaxed_volume_eV": {"solution_energy": -0.03, "barrier": 0.03}, "at_the_top": {"neighbours": {"Al": {"count": 2, "shortest_Å": 2.21, "mean_Å": 2.49}, "N": {"count": 2, "shortest_Å": 2.0, "mean_Å": 2.05}, "Ti": {"count": 5, "shortest_Å": 2.41, "mean_Å": 2.87}}, "charge_e": 0.84, "volume_Å³": 3.1, "moment_μB": 0.0, "cell's_moment_μB": 0.5, "atoms_near": "N -0.67 1.64 0.94; N -0.89 0.63 -1.78; Al -0.07 2.06 -0.81; Ti -0.99 -2.17 0.36; N 1.81 1.62 -0.33; N -1.79 -0.78 1.56; Ti 1.55 1.06 1.75; Al -2.46 0.89 0.94; Ti -0.42 -1.13 -2.59; Al 1.65 -2.13 -1.33; N -1.80 -2.28 -1.39; Ti 3.07 0.08 -1.04; Ti 1.64 -2.39 1.55; N 2.23 -0.68 2.37; N 0.68 -3.45 0.00; Al -2.71 0.63 -2.27"}, "moving_most_across_the_top": "the guest", "at_the_end": {"neighbours": {"Al": {"count": 2, "shortest_Å": 2.22, "mean_Å": 2.41}, "N": {"count": 2, "shortest_Å": 2.02, "mean_Å": 2.03}, "Ti": {"count": 5, "shortest_Å": 2.6, "mean_Å": 2.77}}, "charge_e": 0.82, "volume_Å³": 3.0, "moment_μB": 0.0, "cell's_moment_μB": 0.8}, "jump_Å": 2.85, "neighbours_left_behind": 7, "other_atoms_that_moved_over_1_Å": [], "band": [[0.0, 0.0], [0.5, 0.19], [1.1, 0.74], [1.6, 1.28], [1.9, 1.4], [2.3, 1.4], [2.9, 1.34]], "other_bands'_tops_eV": ["1.40", "1.67", "1.67 (unfinished)", "1.87 (unfinished)"], "moved_with_spin": false, "rise_in_the_cell's_pressure_from_start_to_top_GPa": -0.7}}, {"cell": 2, "solution_energy_eV": {"r²SCAN": -0.28, "PBEsol": -0.47, "RPBE": -0.17}, "barrier_eV": {"r²SCAN": 1.49, "PBEsol": 1.63, "RPBE": 1.44}, "top_over_the_element_eV": {"r²SCAN": 1.21, "PBEsol": 1.17, "RPBE": 1.26}, "end_over_start_eV": {"r²SCAN": 0.6, "PBEsol": 0.61, "RPBE": 0.55}, "log10_of_the_hop's_rate_per_s": {"100 °C": {"r²SCAN": -7.3, "PBEsol": -9.2, "RPBE": -6.5, "spread": 2.7}, "400 °C": {"r²SCAN": 2.0, "PBEsol": 0.9, "RPBE": 2.4, "spread": 1.5}}, "in_r²SCAN": {"start's_distance_from_the_void_Å": 0.1, "at_the_start": {"neighbours": {"Al": {"count": 3, "shortest_Å": 2.5, "mean_Å": 2.58}, "N": {"count": 4, "shortest_Å": 2.01, "mean_Å": 2.18}, "Ti": {"count": 5, "shortest_Å": 2.66, "mean_Å": 2.83}}, "charge_e": 0.87, "volume_Å³": 3.0, "moment_μB": 0.0, "cell's_moment_μB": 1.8, "atoms_near": "N -0.72 1.58 1.00; N 0.41 -2.13 0.14; N -2.06 -0.73 -0.39; N 1.43 -0.27 1.80; Al 0.07 -1.57 1.94; Al -2.07 0.96 -1.27; Al 0.15 2.62 -0.27; Ti -1.03 -2.15 -1.18; N -0.53 1.86 -1.84; Ti 2.75 0.11 0.28; Ti 1.03 1.69 2.11; Ti -2.49 0.61 1.35; N 2.36 0.50 -1.62; Ti 1.78 -1.47 -1.80; N -0.02 -1.26 -2.65; N 2.00 2.29 0.46; N -1.63 -1.05 2.67; Ti 1.20 1.46 -2.97"}, "host_atoms_displaced_over_1_Å_at_the_start": {}, "rise_in_the_cell's_pressure_on_insertion_GPa": 0.36, "estimated_change_at_a_relaxed_volume_eV": {"solution_energy": 0.0, "barrier": -0.03}, "at_the_top": {"neighbours": {"Al": {"count": 1, "shortest_Å": 2.11, "mean_Å": 2.11}, "N": {"count": 3, "shortest_Å": 1.77, "mean_Å": 1.86}, "Ti": {"count": 4, "shortest_Å": 2.34, "mean_Å": 2.73}}, "charge_e": 0.83, "volume_Å³": 2.6, "moment_μB": 0.0, "cell's_moment_μB": 1.9, "atoms_near": "N -0.26 1.55 -0.81; N -1.05 -1.32 0.85; N 1.86 -0.44 0.06; Al 0.69 -1.99 0.07; Ti 1.60 1.67 0.32; Ti -2.22 0.59 -0.63; N -1.60 -0.86 -2.17; Ti -1.63 0.28 2.52; N -2.33 1.82 1.01; N 0.97 -2.45 -1.71; Ti -0.79 3.06 0.36; N 0.64 2.66 1.75; Al 0.72 2.40 -2.11; Al -1.42 0.78 -3.09; Ti 3.16 -0.05 -1.51; N 2.54 2.13 -1.37; Ti -2.64 -2.22 -1.02"}, "moving_most_across_the_top": "the guest", "at_the_end": {"neighbours": {"Al": {"count": 3, "shortest_Å": 2.33, "mean_Å": 2.56}, "N": {"count": 3, "shortest_Å": 2.03, "mean_Å": 2.08}, "Ti": {"count": 5, "shortest_Å": 2.58, "mean_Å": 2.73}}, "charge_e": 0.84, "volume_Å³": 2.9, "moment_μB": 0.0, "cell's_moment_μB": 2.0}, "jump_Å": 3.67, "neighbours_left_behind": 9, "other_atoms_that_moved_over_1_Å": [], "band": [[0.0, 0.0], [0.6, 0.29], [1.2, 1.04], [1.9, 1.52], [2.4, 1.31], [3.0, 1.09], [3.4, 0.81], [3.7, 0.57]], "other_bands'_tops_eV": ["1.52", "1.97 (unfinished)", "2.00 (unfinished)", "2.25 (unfinished)", "2.25 (unfinished)"], "moved_with_spin": false, "rise_in_the_cell's_pressure_from_start_to_top_GPa": 0.76}}, {"cell": 2, "solution_energy_eV": {"r²SCAN": 0.29, "PBEsol": 0.06, "RPBE": 0.37}, "barrier_eV": {"r²SCAN": 0.6, "PBEsol": 0.55, "RPBE": 0.52}, "top_over_the_element_eV": {"r²SCAN": 0.9, "PBEsol": 0.61, "RPBE": 0.89}, "end_over_start_eV": {"PBEsol": -0.26, "RPBE": -0.19}, "log10_of_the_hop's_rate_per_s": {"100 °C": {"r²SCAN": 4.7, "PBEsol": 5.5, "RPBE": 5.8, "spread": 1.1}, "400 °C": {"r²SCAN": 8.6, "PBEsol": 9.0, "RPBE": 9.2, "spread": 0.6}}, "in_r²SCAN": {"start's_distance_from_the_void_Å": 1.2, "at_the_start": {"neighbours": {"Al": {"count": 3, "shortest_Å": 2.24, "mean_Å": 2.38}, "N": {"count": 4, "shortest_Å": 1.93, "mean_Å": 1.97}, "Ti": {"count": 3, "shortest_Å": 2.62, "mean_Å": 2.71}}, "charge_e": 0.84, "volume_Å³": 2.6, "moment_μB": 0.0, "cell's_moment_μB": 2.0, "atoms_near": "N -0.19 1.44 -1.27; N 0.34 -1.47 -1.21; N -1.96 -0.29 0.21; N 1.85 0.71 0.48; Al 1.98 -1.02 -0.29; Al -1.61 1.55 0.22; Ti 0.06 -0.06 -2.62; Ti -1.43 -2.18 -0.46; Al 1.06 1.28 2.08; N -0.69 1.98 1.77; Ti 0.92 2.71 -0.18; Al -2.22 -1.04 1.89; N 1.89 -2.31 1.11; Al -2.91 -0.09 -1.52; N -0.76 -1.72 2.92; Al 1.18 -1.90 2.77"}, "host_atoms_displaced_over_1_Å_at_the_start": {}, "rise_in_the_cell's_pressure_on_insertion_GPa": 0.31, "estimated_change_at_a_relaxed_volume_eV": {"solution_energy": 0.0, "barrier": 0.0}, "at_the_top": {"neighbours": {"Al": {"count": 5, "shortest_Å": 2.42, "mean_Å": 2.49}, "N": {"count": 4, "shortest_Å": 2.11, "mean_Å": 2.3}, "Ti": {"count": 1, "shortest_Å": 2.74, "mean_Å": 2.74}}, "charge_e": 0.87, "volume_Å³": 3.1, "moment_μB": 0.0, "cell's_moment_μB": 1.9, "atoms_near": "N -1.92 0.14 -0.88; N -0.80 -1.18 1.81; N 1.86 1.29 -0.66; Al 1.16 1.88 0.98; Al 1.89 -0.42 -1.46; N 1.73 -1.71 -0.02; Al 1.17 -1.37 1.74; Al -2.32 -0.58 0.77; Al -1.43 1.91 -0.98; N -0.66 2.41 0.65; N 1.43 0.45 2.12; N 0.30 -1.01 -2.43; Ti -1.41 -1.69 -1.63; N -0.12 1.96 -2.42; Al 0.95 -3.34 -0.53; Al -0.86 -0.31 3.44"}, "moving_most_across_the_top": "Al, 3.6 Å from the guest", "at_the_end": {"neighbours": {"Al": {"count": 5, "shortest_Å": 2.33, "mean_Å": 2.43}, "N": {"count": 4, "shortest_Å": 1.88, "mean_Å": 1.95}}, "charge_e": 0.84, "volume_Å³": 2.5, "moment_μB": 0.0, "cell's_moment_μB": 2.0}, "jump_Å": 3.13, "neighbours_left_behind": 9, "other_atoms_that_moved_over_1_Å": ["Al 1.2"], "band": [[0.0, 0.0], [0.6, 0.21], [1.2, 0.32], [1.2, 0.61], [1.4, 0.43], [1.9, 0.45], [2.5, 0.22], [3.1, -0.21]], "other_bands'_tops_eV": ["0.61", "0.92", "1.28", "1.28 (unfinished)", "1.28 (unfinished)"], "moved_with_spin": false, "rise_in_the_cell's_pressure_from_start_to_top_GPa": 0.13}}, {"cell": 3, "solution_energy_eV": {"r²SCAN": -0.83, "PBEsol": -1.03, "RPBE": -0.66}, "barrier_eV": {"r²SCAN": 0.94, "PBEsol": 0.88, "RPBE": 0.89}, "top_over_the_element_eV": {"r²SCAN": 0.11, "PBEsol": -0.15, "RPBE": 0.23}, "end_over_start_eV": {"r²SCAN": 0.71, "PBEsol": 0.73, "RPBE": 0.7}, "log10_of_the_hop's_rate_per_s": {"100 °C": {"r²SCAN": 0.2, "PBEsol": 1.1, "RPBE": 0.9, "spread": 0.9}, "400 °C": {"r²SCAN": 6.1, "PBEsol": 6.6, "RPBE": 6.5, "spread": 0.5}}, "host_settled_by_eV": {"r²SCAN": 0.07}, "in_r²SCAN": {"start's_distance_from_the_void_Å": 1.8, "at_the_start": {"neighbours": {"N": {"count": 3, "shortest_Å": 2.05, "mean_Å": 2.16}, "Ti": {"count": 6, "shortest_Å": 2.64, "mean_Å": 2.85}}, "charge_e": 0.88, "volume_Å³": 3.3, "moment_μB": 0.0, "cell's_moment_μB": 2.1, "atoms_near": "N 0.23 2.03 -0.21; N -1.62 -1.43 -0.33; N -1.26 0.43 1.83; N 1.35 -1.38 -1.69; N 1.66 -0.85 1.78; Ti -2.60 0.41 0.20; Ti -0.24 -2.62 -0.97; Ti 0.23 -0.02 2.83; Ti -0.48 2.39 1.50; Ti 2.40 -1.63 0.18; Ti 2.51 1.04 1.39; N -2.45 0.84 -1.74; Al 0.98 2.49 -1.78; N 3.33 0.28 -0.35; Ti -1.75 2.66 -1.17; Al 2.70 -0.10 -2.05; N 0.97 -3.24 0.54; N 1.21 1.76 2.81; N -2.44 2.46 0.90; Ti -2.50 -1.17 -2.30"}, "host_atoms_displaced_over_1_Å_at_the_start": {"Ti": 1}, "rise_in_the_cell's_pressure_on_insertion_GPa": -0.02, "estimated_change_at_a_relaxed_volume_eV": {"solution_energy": 0.0, "barrier": 0.0}, "at_the_top": {"neighbours": {"Al": {"count": 1, "shortest_Å": 2.44, "mean_Å": 2.44}, "N": {"count": 2, "shortest_Å": 1.9, "mean_Å": 1.93}, "Ti": {"count": 4, "shortest_Å": 2.46, "mean_Å": 2.63}}, "charge_e": 0.86, "volume_Å³": 3.1, "moment_μB": 0.0, "cell's_moment_μB": 1.8, "atoms_near": "N -0.80 -0.06 -1.72; N -0.31 1.86 0.54; Al -2.22 -0.73 -0.71; Ti 1.26 1.48 1.51; N -1.89 -1.43 1.06; Ti 1.92 -1.32 1.14; N 1.80 -1.74 -0.82; N 0.71 -0.22 2.54; Ti -1.56 1.84 -1.19; N 2.63 0.58 0.46; Ti 0.65 -1.19 -2.40; Al -0.55 -1.69 2.37; N -3.04 0.82 0.05; N 0.57 -2.86 1.47; Ti -2.22 2.26 1.35; Ti 3.26 -0.17 -1.21; Ti 0.54 -3.52 -0.41"}, "moving_most_across_the_top": "the guest", "at_the_end": {"neighbours": {"Al": {"count": 3, "shortest_Å": 2.4, "mean_Å": 2.46}, "N": {"count": 4, "shortest_Å": 1.89, "mean_Å": 1.98}, "Ti": {"count": 5, "shortest_Å": 2.5, "mean_Å": 2.79}}, "charge_e": 0.85, "volume_Å³": 2.6, "moment_μB": 0.0, "cell's_moment_μB": 1.9}, "jump_Å": 3.47, "neighbours_left_behind": 6, "other_atoms_that_moved_over_1_Å": [], "band": [[0.0, 0.0], [0.6, 0.22], [1.1, 0.55], [1.7, 0.83], [2.2, 0.95], [2.6, 0.92], [3.0, 0.9], [3.5, 0.69]], "other_bands'_tops_eV": ["0.95", "0.95", "2.97 (unfinished)"], "moved_with_spin": false, "rise_in_the_cell's_pressure_from_start_to_top_GPa": 0.08}}, {"cell": 3, "solution_energy_eV": {"r²SCAN": -0.79, "PBEsol": -0.87, "RPBE": -0.54}, "barrier_eV": {"r²SCAN": 1.25, "PBEsol": 1.15, "RPBE": 1.07}, "top_over_the_element_eV": {"r²SCAN": 0.46, "PBEsol": 0.28, "RPBE": 0.53}, "end_over_start_eV": {"r²SCAN": 1.09, "RPBE": 0.9}, "log10_of_the_hop's_rate_per_s": {"100 °C": {"r²SCAN": -3.9, "PBEsol": -2.6, "RPBE": -1.6, "spread": 2.3}, "400 °C": {"r²SCAN": 3.8, "PBEsol": 4.5, "RPBE": 5.1, "spread": 1.3}}, "host_settled_by_eV": {"r²SCAN": 0.07}, "in_r²SCAN": {"start's_distance_from_the_void_Å": 2.1, "at_the_start": {"neighbours": {"Al": {"count": 1, "shortest_Å": 2.84, "mean_Å": 2.84}, "N": {"count": 4, "shortest_Å": 1.99, "mean_Å": 2.11}, "Ti": {"count": 4, "shortest_Å": 2.49, "mean_Å": 2.63}}, "charge_e": 0.87, "volume_Å³": 2.9, "moment_μB": 0.0, "cell's_moment_μB": 0.6, "atoms_near": "N -1.00 -0.01 1.71; N -1.18 1.21 -1.16; N -0.94 -1.81 -0.71; N 1.90 -1.04 0.60; N 1.81 0.99 -1.33; Ti 0.38 -2.38 0.62; N 1.08 1.99 1.22; Ti 0.31 2.48 -0.69; Ti -2.20 -0.52 -1.43; Ti 2.54 0.87 0.64; Al -0.13 1.37 2.48; Ti -0.55 1.29 -3.03; Ti -2.85 -0.14 1.78; N 0.49 -2.17 2.65; Al -2.68 2.16 -0.37"}, "host_atoms_displaced_over_1_Å_at_the_start": {"Ti": 1}, "rise_in_the_cell's_pressure_on_insertion_GPa": -0.09, "estimated_change_at_a_relaxed_volume_eV": {"solution_energy": 0.0, "barrier": -0.05}, "at_the_top": {"neighbours": {"Al": {"count": 2, "shortest_Å": 2.32, "mean_Å": 2.36}, "N": {"count": 3, "shortest_Å": 1.76, "mean_Å": 1.94}, "Ti": {"count": 5, "shortest_Å": 2.36, "mean_Å": 2.82}}, "charge_e": 0.83, "volume_Å³": 2.7, "moment_μB": 0.0, "cell's_moment_μB": 2.3, "atoms_near": "N 0.10 -1.20 1.28; N -0.23 0.24 -1.78; N 1.94 0.92 0.68; Al 0.95 0.27 2.10; Ti 1.34 1.43 -1.33; Al -1.76 1.24 -1.04; Ti -1.90 -1.34 1.35; Ti -1.22 -1.51 -2.02; Ti 1.09 -2.67 0.30; N -0.15 1.79 2.56; N -0.16 -2.92 -1.25; Ti 1.27 2.81 1.25; N 2.79 -0.01 -1.86; Ti 3.46 -0.14 0.11; N 2.86 -2.03 0.13; Ti -1.80 2.60 1.62"}, "moving_most_across_the_top": "the guest", "at_the_end": {"neighbours": {"Al": {"count": 2, "shortest_Å": 2.38, "mean_Å": 2.44}, "N": {"count": 2, "shortest_Å": 1.88, "mean_Å": 1.89}, "Ti": {"count": 6, "shortest_Å": 2.54, "mean_Å": 2.94}}, "charge_e": 0.82, "volume_Å³": 3.1, "moment_μB": 0.0, "cell's_moment_μB": 2.2}, "jump_Å": 2.22, "neighbours_left_behind": 3, "other_atoms_that_moved_over_1_Å": ["Ti 1.1", "Al 1.0"], "band": [[0.0, 0.0], [0.4, 0.31], [0.9, 1.01], [1.5, 1.27], [1.9, 1.25], [2.1, 1.24], [2.2, 1.18]], "other_bands'_tops_eV": ["1.27", "1.06 (to no well)", "1.36 (to no well)", "1.97 (unfinished)", "2.12 (unfinished)", "2.12 (unfinished)"], "moved_with_spin": false, "rise_in_the_cell's_pressure_from_start_to_top_GPa": 0.98}}], "run_times": ["a search for paths on the learned potential PET-MAD-S 1.6 (121 atoms): 1,665 s on 16 vCPUs (Intel Xeon).", "r²SCAN relaxations and elastic bands in our DFT code, for a guest in a void, 16 runs (121 atoms): 24 to 88 s each on one H100.", "searches for saddles and their ends with a learned potential, and not DFT, 8 runs (121 atoms): 33 to 109 s each on one shared H100.", "a search for paths on the learned potential PET-MAD-S 1.6, 2 runs (121 atoms): 2,322 to 2,438 s each on 4 vCPUs (AMD EPYC).", "searches for lower electronic states, and single points in r²SCAN, PBEsol and RPBE, in our DFT code, 9 runs (120 to 121 atoms): 42 to 209 s each on one H100.", "r²SCAN relaxation of an element's crystal in our DFT code (1 atoms): 8 s on 8 vCPUs (AMD EPYC).", "PBEsol relaxation of an element's crystal in our DFT code (1 atoms): 7 s on 8 vCPUs (AMD EPYC).", "RPBE relaxation of an element's crystal in our DFT code (1 atoms): 6 s on 8 vCPUs (AMD EPYC).", "searches for lower electronic states, and single points in r²SCAN, PBEsol and RPBE, in our DFT code, 2 runs (120 atoms): 34 to 71 s each on one H200."]}